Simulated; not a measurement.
{"formula": "C12H17AlK4O18", "space_group": "P-1", "property": "spin–orbit splittings at the band edges", "method": {"name": "r²SCAN with spin–orbit coupling", "program": "dft", "known_error": "In our tests on 11 semiconductors with no atom heavier than tellurium, r²SCAN's split-off energies were typically 5% under the measured ones (in Carrier and Wei, arXiv:cond-mat/0403409), while its gaps are usually too narrow, and its spin splittings have had only one test against measurement (Sakano et al., arXiv:1205.3005)."}, "notes": ["The bands, and so the gap, were made self-consistent with spin–orbit coupling, with no atom moved.", "The crystal has an inversion, which with time reversal keeps every level twofold, so no band's spins are split.", "Coordinates of k are in the reciprocal axes of the conventional cell.", "The remaining notes are on the crystal's structure and ground state.", "The gap in r²SCAN+rVV10 is typically 20 to 30% too narrow, by our tests."], "values": {"r²SCAN_gap_without_the_coupling_eV": 4.89, "r²SCAN_gap_with_the_coupling_eV": 4.89, "valence_top_at": "near k = (0.51, 0.42, 0.51)", "conduction_bottom_at": "zone-boundary point k = (0.5, 0, 0)", "valence_spin_splitting_meV": 0, "valence_spin_splitting_coefficient_α_eV_Å": 0, "conduction_spin_splitting_meV": 0, "conduction_spin_splitting_coefficient_α_eV_Å": 0}, "structure": {"cell": {"a": 7.206, "b": 9.246, "c": 9.442, "alpha": 64.2, "beta": 70.52, "gamma": 70.3}, "sites": [["K", "2i", 0.0478, 0.493, 0.2328], ["K", "2i", 0.4847, 0.2399, 0.9364], ["Al", "1a", 0, 0, 0], ["H", "1e", 0.5, 0.5, 0], ["H", "2i", 0.0619, 0.078, 0.5156], ["H", "2i", 0.253, 0.1213, 0.5553], ["H", "2i", 0.2408, 0.7606, 0.602], ["H", "2i", 0.3351, 0.4701, 0.5328], ["H", "2i", 0.36, 1.0163, 0.2734], ["H", "2i", 0.4315, 0.2885, 0.6342], ["H", "2i", 0.4033, 0.0201, 0.7803], ["H", "2i", 0.4403, 0.8278, 0.6108], ["C", "2i", 0.0417, 0.7833, 0.3311], ["C", "2i", 0.0562, 0.1388, 0.1703], ["C", "2i", 0.1096, 0.0817, 0.6117], ["C", "2i", 0.1485, 0.9128, 0.7465], ["C", "2i", 0.3026, 0.7832, 0.6798], ["C", "2i", 0.3429, 0.6284, 0.8235], ["O", "2i", 0.093, 0.8091, 0.1791], ["O", "2i", 0.109, 0.6516, 0.4328], ["O", "2i", 0.1382, 0.1804, 0.2386], ["O", "2i", 0.1374, 0.1225, 0.0331], ["O", "2i", 0.2186, 0.9265, 0.861], ["O", "2i", 0.2098, 0.5503, 0.9073], ["O", "2i", 0.3549, 0.396, 0.6397], ["O", "2i", 0.4783, 0.9288, 0.2601], ["O", "2i", 0.4826, 0.4117, 0.1411]], "relaxed_in": "r²SCAN+rVV10", "starting_structure": "a measured one from the Crystallography Open Database"}, "ground_state": {"method": "r²SCAN+rVV10", "program": "dft", "energy_above_hull_meV_per_atom": 90, "magnetic_order": "none"}, "notes_on_the_results": {"notes": ["Without the coupling, neither edge is a threefold level that lies clear of the other bands, so no split-off energy is given."]}, "run_times": {"this_property": ["r²SCAN single point, 2 runs (52 atoms): 11 s (24 k-points) and 26 s (80 k-points) on 16 vCPUs (AMD EPYC).", "r²SCAN single point with band energies, 3 runs (52 atoms, 24 k-points): from 13 s (bands at 15 k-points) to 27 s (bands at 108 k-points) on 16 vCPUs (AMD EPYC), summing to 62 s.", "r²SCAN+SOC single point with band energies (52 atoms, 24 k-points, with a search for the band edges over many further k-points): 33 s on 16 vCPUs (AMD EPYC).", "Together these used 35 vCPU-minutes."]}}